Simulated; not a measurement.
{"formula": "TiPd9In2", "space_group": "P4/mmm", "property": "relaxed structure and formation energy", "method": {"name": "r²SCAN", "program": "dft", "known_error": "On alloys and other crystals with few anions or none in our tests, it missed measured formation enthalpies by 0.05 eV per atom and volumes by 1.5% on average. Its competing phases and elements may have used any of our builds. Put on one zero, their energies agreed within 0.13 meV per atom in nine of ten, but about one magnetic run in fifty ended in another state."}, "notes": ["A learned potential took the relaxation's first steps, and DFT finished it. No distortion of lower symmetry was looked for, except any that an order of spins or orbitals brings, so the crystal may be unstable against one.", "The hull is built from a list of measured and predicted phases of these elements, in the same method. Most of those were relaxed by a learned potential and then loosely by DFT, which in a few left the potential's cell as it was.", "In our tests the cohesive energies of 22 transition metals missed by 0.4 eV per atom on average, and a compound carries its elements' errors in proportion.", "The states at the Fermi level are averaged over about 0.1 eV.", "A label such as Pd1 counts that element's sites, in the structure's order.", "The formation energy is relative to ω-Ti (lower in r²SCAN than its usual form), fcc Pd (ferromagnetic in r²SCAN, unlike the real metal; the moments lower that metal by about 10 meV per Pd atom) and tetragonal In.", "Our list of phases has no other structure of this formula, so none was compared."], "structure": {"cell": {"a": 3.96, "c": 11.918}, "sites": [["Ti", "1a", 0, 0, 0], ["Pd", "1c", 0.5, 0.5, 0], ["Pd", "2e", 0, 0.5, 0.5], ["Pd", "2h", 0.5, 0.5, 0.3279], ["Pd", "4i", 0, 0.5, 0.1572], ["In", "2g", 0, 0, 0.3324]], "relaxed_in": "r²SCAN", "before_relaxation": {"source": "a calculated one from the Alexandria database", "space_group": "P4/mmm", "cell": {"a": 4.001, "c": 12.012}, "sites": [["Ti", "1a", 0, 0, 0], ["Pd", "1c", 0.5, 0.5, 0], ["Pd", "2e", 0, 0.5, 0.5], ["Pd", "2h", 0.5, 0.5, 0.3278], ["Pd", "4i", 0, 0.5, 0.1571], ["In", "2g", 0, 0, 0.3323]]}}, "values": {"formation_energy_eV_per_atom": -0.558, "energy_above_hull_meV_per_atom": 11, "cohesive_energy_eV_per_atom": 4.42, "band_gap_eV": 0.0, "states_at_fermi_level_per_eV_per_atom": 0.55, "unenhanced_sommerfeld_coefficient_mJ_per_K2_per_mol_of_atoms": 1.29, "density_g_per_cm3": 10.97, "volume_Å3_per_atom": 15.58, "magnetic_order": "none", "dimensions_of_bonding": 3, "is_polar": false, "nearest_neighbours_Å": {"Pd–Pd": 2.73, "Ti–Pd": 2.73, "Pd–In": 2.8}, "neighbours": {"Ti": "12 Pd (8 at 2.73 and 4 at 2.80 Å) [cuboctahedron]", "Pd1": "8 Pd at 2.73 Å and 4 Ti at 2.80 Å [cuboctahedron]", "Pd2": "8 Pd (4 at 2.80 and 4 at 2.85 Å) and 4 In at 2.81 Å [cuboctahedron]", "Pd3": "4 In at 2.80 Å and 8 Pd (4 at 2.84 and 4 at 2.85 Å) [cuboctahedron]", "Pd4": "2 Ti at 2.73 Å, 8 Pd (2 at 2.73, 4 at 2.80 and 2 at 2.84 Å) and 2 In at 2.88 Å [cuboctahedron]", "In": "12 Pd (4 at 2.80, 4 at 2.81 and 4 at 2.88 Å) [cuboctahedron]"}, "shortest_distances_of_other_pairs_Å": {"Ti–Ti": 3.96, "In–In": 3.96, "Ti–In": 3.96}, "lowest_mixture_of_other_formulas": [{"formula": "TiPd6In", "space_group": "P4/mmm", "share_of_atoms": 0.667, "formation_energy_eV_per_atom": -0.602, "structure_is_from": "Alexandria"}, {"formula": "Pd3In", "space_group": "I4/mmm", "share_of_atoms": 0.333, "formation_energy_eV_per_atom": -0.503, "structure_is_from": "the Materials Project"}], "energy_above_that_mixture_meV_per_atom": 11}, "notes_on_the_results": {"notes": ["The relaxed crystal is itself among the listed phases, one from Alexandria.", "No lower state came from starting with parallel spins."]}, "run_times": {"relaxation_and_ground_state": ["The learned potential PET-MAD, first guess at the structure, which DFT may not use (12 atoms): 11 s on 4 vCPUs (AMD EPYC).", "r²SCAN single point, 5 runs (12 atoms): from 11 s (243 k-points, light settings) to 22 s (486 k-points) on 4 vCPUs (AMD EPYC), summing to 84 s.", "r²SCAN relaxation (12 atoms, 196 k-points, 5 steps): 8 s on 16 vCPUs (AMD EPYC).", "r²SCAN single point with band energies (12 atoms, 256 k-points, bands at 126 k-points): 15 s on 16 vCPUs (AMD EPYC).", "Together these used 12 vCPU-minutes."]}}